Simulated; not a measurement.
{"formula": "Ti2CoIr9", "space_group": "P4/mmm", "property": "magnetic moments under pressure", "method": {"name": "r²SCAN, from cells of slightly less and more volume with the shape and atoms relaxed, at 0 K", "program": "dft", "known_error": "In our tests of r²SCAN on three strongly magnetic metals, the net moment's fall with pressure was within 12% of the measured one in two of them, but three times too small in YFe₂, and in 29 crystals whose d ln m/d ln V was 1 or more, another meta-GGA found no magnetic order in half, and typically differed by a factor of two in the rest."}, "notes": ["The values leave out spin–orbit coupling.", "The remaining notes are on the crystal's structure and ground state.", "r²SCAN puts the magnetic metals Cr, Fe and Co too low in energy beside many of their compounds, so one that has been made can seem unstable, most of all where that element is among its competing phases.", "r²SCAN can give a metal moments that are too large, or that the real one lacks, and can choose the wrong order."], "values": {"log_moment_slope_with_log_volume": 0.91, "hydrostatic_bulk_modulus_GPa": 319}, "structure": {"cell": {"a": 3.83, "c": 11.492}, "sites": [["Ti", "2g", 0, 0, 0.3319], ["Co", "1a", 0, 0, 0], ["Ir", "1c", 0.5, 0.5, 0], ["Ir", "2e", 0, 0.5, 0.5], ["Ir", "2h", 0.5, 0.5, 0.3322], ["Ir", "4i", 0, 0.5, 0.1632]], "relaxed_in": "r²SCAN", "starting_structure": "a calculated one from the Alexandria database"}, "ground_state": {"method": "r²SCAN", "program": "dft", "energy_above_hull_meV_per_atom": 27, "magnetic_order": "antiferromagnetic"}, "notes_on_the_results": {"notes": ["With 2% less and more volume (steps of 0.02 in ln V), and the shape and atoms relaxed, in the same magnetic order, the pressure changes by +6.69 and −6.08 GPa, which is a bulk modulus of 319 GPa. Each 1% of volume changes a by 0.34% and c by 0.33%.", "The integral of the spin density's size, which is 0.24 μB per atom, changes by −1.89% when squeezed and by +1.75% when stretched, so d ln m/d ln V is 0.91."]}, "run_times": {"this_property": ["r²SCAN relaxation in a fixed cell, 5 runs (24 atoms, 243 k-points, spin-polarised): from 26 s (2 steps) to 2.3 min (3 steps) on 16 vCPUs, summing to 6.2 min."]}}